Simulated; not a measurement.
{"material": "amorphous Ta₄₃Si₂₅Zr₁₉Al₁₃ oxide", "family": "amorphous high-κ oxides", "design": {"base": "Ta", "second": "Si", "second_percent": 25, "third": "Al", "third_percent": 13, "fourth": "Zr", "fourth_percent": 19, "nitrogen": 0}, "nominal_atomic_percent": {"Al": 4.13, "O": 68.25, "Si": 7.94, "Ta": 13.65, "Zr": 6.03}, "method": "One cell of this glass, which learned potentials quenched from the melt and DFT then relaxed. One cell's values scatter about the glass's. Springs kept the hot anions from pairing. So fast a quench leaves more disorder than a real glass has, and the composition may really crystallise or unmix. VASP then calculated the cells in r²SCAN+rVV10 at one k-point, without spin. A cell counts as relaxed if no force is over 0.15 eV/Å. A learned potential proposes how the ions follow a strain or a field, and directions in which it slides are pinned. That can leave one cell's modulus a fifth too high. The moduli are Voigt's averages, an upper bound. Neighbours are counted within 1.32 times the cation's usual distance to its three nearest anions, and their means are over the cations. The mean bond length averages each kind of bond's median. The formation energy is from the elements' crystals and molecules, whose runs had their own cutoff and k-meshes, with no correction. The electrons' responses are plain r²SCAN's. The spectrum is of independent electrons on a finer mesh, with the empty bands raised by HSE06's shift. Tauc's line is fitted where α is 30,000 to 200,000 per cm, and no gap is given where it ends well below the cells' lowest transitions. The index is at 633 nm, from ε∞ in a finite field, with that spectrum's dispersion.", "check_against_measurements": {"summary": "Against measurements on dense films and bulk glasses of oxides and oxynitrides, this method's mean error, and its root-mean-square error in a change, were: density 1% low and 5% (45 cases); Young's modulus 18% low and 21% (29 cases); index 1% high and 3% (34 cases); dielectric constant κ 3% low and 37% (76 cases); Tauc gap 13% low and 23% (31 cases, and 1 with no value). Over amorphous materials of all sorts, they were 1% high and 2% for 50 bond lengths, and 1% high and 13% for 53 coordination numbers. No formation energy or thermal conductivity was compared.", "properties": {"density": {"bar": "met", "least_change_taken_as_resolved": "12%"}, "Young's modulus": {"bar": "missed, with an error in a change of 21% (23% among films), against a bar of 11% and 64% for predicting no change", "least_change_taken_as_resolved": "26%"}, "refractive index": {"bar": "missed, with an error in a change of 4.1% among films, against a bar of 3.5% and 19% for predicting no change", "least_change_taken_as_resolved": "7%"}, "dielectric constant κ": {"bar": "missed, with an error in a change of 37% (45% among films), against a bar of 15% and 90% for predicting no change", "least_change_taken_as_resolved": "57%"}, "Tauc gap": {"bar": "missed, with an error in a change of 23%, against a bar of 9% and 39% for predicting no change", "least_change_taken_as_resolved": "26%"}, "mean bond length": {"bar": "missed, with an error in a change of 2.7% among films, against a bar of 2% and 22% for predicting no change", "least_change_taken_as_resolved": "4%"}, "mean coordination number": {"bar": "missed, with an error in a change of 13% (15% among films), against a bar of 10% and 69% for predicting no change", "least_change_taken_as_resolved": "17%"}}}, "atoms_in_the_cell": {"Al": 4, "O": 69, "Si": 8, "Ta": 14, "Zr": 6}, "density_g_per_cm3": 5.497, "youngs_modulus_gpa": 64.4, "mean_coordination": 4.969, "mean_bond_length_angstrom": 1.894, "formation_energy_ev_per_atom": -3.129, "bulk_modulus_gpa": 42.148, "shear_modulus_gpa": 25.856, "failures": [], "structure_from_the_learned_potential": {"cubic_cell_side_angstrom": 11.16, "positions_angstrom": {"Al": [[4.223, 2.074, 3.514], [7.234, 6.716, 0.376], [0.627, 6.119, 7.205], [4.35, 5.382, 0.098]], "O": [[5.205, 8.962, 9.934], [6.058, 5.663, 10.745], [10.291, 5.637, 7.979], [5.128, 10.453, 6.657], [2.832, 9.902, 3.875], [2.873, 4.58, 10.629], [7.271, 1.421, 4.76], [1.809, 5.709, 8.495], [0.62, 11.141, 8.827], [4.352, 5.925, 5.844], [4.398, 7.318, 8.103], [7.819, 0.205, 7.571], [0.759, 3.391, 1.856], [1.757, 8.365, 2.114], [10.761, 6.697, 3.414], [9.515, 3.665, 6.531], [10.093, 8.89, 1.141], [8.195, 0.857, 2.277], [4.191, 0.807, 4.73], [6.892, 3.999, 5.748], [5.113, 3.552, 0.38], [8.836, 8.006, 6.087], [4.284, 3.669, 4.345], [7.527, 2.083, 10.853], [0.639, 5.993, 1.212], [3.468, 3.071, 7.632], [1.069, 4.888, 6.027], [3.625, 8.521, 5.979], [11.027, 9.524, 4.014], [3.8, 7.472, 3.556], [5.517, 1.875, 6.953], [7.986, 3.248, 3.226], [4.625, 0.234, 0.122], [10.348, 1.326, 6.036], [2.501, 1.938, 10.329], [1.388, 1.964, 5.062], [1.636, 11.001, 0.327], [7.231, 10.433, 0.484], [0.307, 7.733, 6.689], [6.026, 5.765, 3.53], [7.31, 9.984, 5.222], [0.231, 4.291, 10.054], [5.727, 1.83, 2.61], [7.496, 7.944, 3.761], [8.492, 5.747, 4.389], [4.014, 5.476, 1.789], [1.769, 10.823, 6.154], [3.461, 6.984, 10.584], [8.376, 7.53, 10.467], [9.72, 8.987, 8.377], [5.09, 2.145, 9.531], [9.325, 10.648, 10.17], [10.306, 1.408, 0.585], [0.266, 0.676, 3.193], [5.784, 4.423, 8.232], [3.16, 1.93, 2.012], [8.053, 6.125, 1.793], [6.206, 7.934, 1.08], [10.359, 10.162, 6.36], [9.556, 2.04, 8.797], [10.533, 3.9, 4.166], [2.718, 9.17, 9.352], [0.56, 3.009, 7.809], [6.21, 7.737, 6.132], [3.438, 0.503, 8.303], [0.206, 7.769, 10.151], [4.169, 9.44, 1.758], [8.418, 4.423, 9.687], [2.131, 5.203, 3.608]], "Si": [[7.487, 6.404, 3.253], [4.663, 7.414, 6.501], [3.187, 8.75, 2.81], [4.394, 1.777, 8.131], [7.237, 1.801, 3.161], [10.145, 8.604, 6.827], [7.465, 8.39, 5.323], [3.931, 8.076, 9.444]], "Ta": [[0.29, 0.157, 5.034], [9.964, 3.97, 8.772], [3.492, 10.407, 5.583], [5.6, 9.574, 0.505], [8.541, 0.766, 0.394], [8.531, 3.996, 4.894], [4.078, 1.967, 0.303], [4.129, 5.576, 3.586], [6.639, 0.311, 6.19], [0.522, 4.952, 2.832], [9.754, 8.705, 10.338], [11.116, 8.331, 2.639], [2.182, 10.976, 9.696], [0.273, 3.209, 5.869]], "Zr": [[2.038, 3.693, 9.006], [9.801, 0.244, 8.109], [0.881, 1.41, 1.514], [5.074, 4.059, 6.453], [6.535, 3.753, 9.942], [1.365, 6.18, 10.556]]}}, "structure_relaxed_by_dft": {"cubic_cell_side_angstrom": 11.092, "positions_angstrom": {"Al": [[4.208, 2.025, 3.533], [7.187, 6.678, 0.368], [0.654, 6.087, 7.143], [4.296, 5.356, 0.121]], "O": [[5.149, 8.906, 9.949], [5.986, 5.658, 10.673], [10.252, 5.595, 7.908], [5.167, 10.344, 6.7], [2.778, 9.914, 3.996], [2.835, 4.513, 10.599], [7.356, 1.568, 4.723], [1.828, 5.678, 8.44], [0.611, 11.071, 8.775], [4.272, 5.906, 5.823], [4.428, 7.258, 8.091], [7.794, 0.162, 7.416], [0.759, 3.473, 1.762], [1.852, 8.361, 2.118], [10.668, 6.655, 3.499], [9.466, 3.614, 6.512], [10.062, 8.812, 1.081], [8.196, 0.829, 2.246], [4.333, 0.781, 4.8], [6.822, 4.018, 5.755], [5.085, 3.555, 0.436], [8.73, 7.975, 6.008], [4.238, 3.637, 4.326], [7.438, 2.084, 10.81], [0.554, 6.147, 1.283], [3.424, 3.004, 7.566], [1.11, 4.827, 6.002], [3.522, 8.499, 6.067], [11.028, 9.454, 3.88], [3.809, 7.476, 3.647], [5.543, 1.879, 6.955], [7.926, 3.29, 3.067], [4.553, 0.206, 0.107], [10.312, 1.312, 5.931], [2.465, 1.897, 10.284], [1.471, 1.927, 5.015], [1.605, 10.901, 0.348], [7.22, 10.354, 0.463], [0.305, 7.677, 6.576], [5.984, 5.678, 3.5], [7.201, 9.958, 5.015], [0.217, 4.272, 9.99], [5.696, 1.766, 2.595], [7.482, 7.826, 3.676], [8.441, 5.587, 4.359], [3.929, 5.506, 1.792], [1.715, 10.785, 6.224], [3.401, 6.923, 10.539], [8.296, 7.487, 10.363], [9.669, 8.954, 8.265], [5.028, 2.14, 9.512], [9.284, 10.591, 10.065], [10.259, 1.473, 0.516], [0.247, 0.745, 3.134], [5.662, 4.424, 8.221], [3.129, 1.899, 2.043], [8.022, 6.012, 1.74], [6.153, 7.856, 1.124], [10.276, 10.086, 6.218], [9.428, 2.008, 8.739], [10.473, 3.807, 4.148], [2.685, 9.092, 9.271], [0.548, 2.93, 7.779], [6.123, 7.724, 6.01], [3.442, 0.45, 8.21], [0.199, 7.683, 10.006], [4.277, 9.518, 1.978], [8.353, 4.431, 9.616], [2.088, 5.194, 3.608]], "Si": [[7.468, 6.27, 3.218], [4.614, 7.386, 6.482], [3.21, 8.782, 2.917], [4.384, 1.748, 8.089], [7.235, 1.818, 3.08], [10.065, 8.537, 6.717], [7.384, 8.36, 5.199], [3.906, 8.012, 9.415]], "Ta": [[0.332, 0.108, 4.947], [9.873, 3.929, 8.678], [3.468, 10.383, 5.723], [5.583, 9.522, 0.585], [8.515, 0.777, 0.35], [8.427, 3.822, 4.866], [4.06, 1.96, 0.322], [4.084, 5.565, 3.592], [6.583, 0.328, 6.074], [0.46, 4.952, 2.861], [9.69, 8.646, 10.234], [0.018, 8.197, 2.547], [2.169, 10.895, 9.658], [0.317, 3.144, 5.824]], "Zr": [[2.019, 3.677, 8.943], [9.756, 0.226, 8.002], [0.892, 1.469, 1.47], [4.999, 4.045, 6.43], [6.479, 3.765, 9.904], [1.313, 6.117, 10.527]]}}, "run_times": ["melt and quench on the learned potential PET-MAD-S 1.6 (with VASP's single points, to correct its pressure), 6 runs (100 to 101 atoms): 5,637 to 5,931 s each on 4 vCPUs (AMD EPYC).", "r²SCAN+rVV10 relaxation in VASP, 6 runs (100 to 101 atoms): 244 to 1,540 s each on 16 vCPUs (Intel Xeon).", "r²SCAN response to a field in VASP, 4 runs (100 to 101 atoms): 939 to 2,658 s each on 16 vCPUs (AMD EPYC, Intel Xeon).", "r²SCAN+rVV10 force constants in VASP, 4 runs (100 to 101 atoms): 423 to 735 s each on 16 vCPUs (AMD EPYC, Intel Xeon).", "r²SCAN+rVV10 elastic constants in VASP, 6 runs (100 to 101 atoms): 638 to 1,479 s each on 16 vCPUs (AMD EPYC, Intel Xeon).", "HSE06 levels in VASP, 4 runs (100 to 101 atoms): 164 to 193 s each on 16 vCPUs (AMD EPYC, Intel Xeon).", "r²SCAN optical spectrum in VASP, 4 runs (100 to 101 atoms): 430 to 681 s each on 16 vCPUs (AMD EPYC, Intel Xeon)."]}